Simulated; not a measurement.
{"formula": "Rb6NpO6", "space_group": "R-3", "property": "Mössbauer parameters", "of": {"nucleus": "237Np"}, "method": {"name": "r²SCAN", "program": "dft", "known_error": "In our tests its isomer shifts missed 6 measured ones by 6 mm/s on average, of a range of 92."}, "notes": ["The parameters are for atoms at rest. They are calculated with harder PAW data than usual. Velocities are for the γ ray of 59.54 keV. They are calculated without the U, on the structure and in the magnetic order that r²SCAN+U gave. The coupling is eQVzz, for the ground level's tabulated quadrupole moment Q of +3886 mb (Stone, IAEA, INDC(NDS)-0833, 2021).", "The isomer shift is against NpAl₂, from the density at the nucleus by a straight line that is fitted to the measured shifts of 6 sites. So few sites, of which only one is in a metal, make the known error itself unsure. The one of Np(VI) was missed by 16 mm/s when it was left out of the fit. We haven't compared this nucleus's calculated couplings with measured ones.", "Spin–orbit coupling is left out, which can move the gradients at and beside Np. In our tests it moved some heavy elements' by next to nothing, and Bi's in Bi₂Se₃ by over half.", "The gradients are those of the magnetic state, whose order, uneven filling of the orbitals or slight distortion can give a site a gradient or an asymmetry that the structure's symmetry forbids.", "The line was fitted to shifts from −57 to +35 mm/s, so one outside that range may be further off.", "The remaining notes are on the crystal's structure and ground state.", "The ground state's moments on neptunium are the spins alone, without the orbital moments that spin–orbit coupling brings. The real moments on neptunium, and their order, may be quite different, or they may vanish.", "With spin–orbit coupling a gap in r²SCAN+U is usually too narrow, so it needn't be nearer the real one than the gap without.", "r²SCAN+U can choose the wrong magnetic order, or give one to a crystal that really has none."], "caution": "The crystal's structure or ground state is in some doubt; see the notes after the results.", "structure": {"cell": {"a": 10.47, "c": 8.865}, "sites": [["Rb", "18f", 0.0473, 0.2549, 0.6666], ["Np", "3a", 0, 0, 0], ["O", "18f", 0.0346, 0.1787, 0.1367]], "relaxed_in": "r²SCAN+U (U = 1 eV on Np)", "starting_structure": "a guess, made by putting other elements into another crystal's structure, and relaxing or resizing it with learned potentials"}, "values": {"sites": {"Np": {"isomer_shift_mm_per_s": -58, "quadrupole_coupling_mm_per_s": null}}}, "ground_state": {"method": "r²SCAN+U", "program": "dft", "energy_above_hull_meV_per_atom": 0, "magnetic_order": "ferromagnetic", "kind_of_order_is_decided_in_this_method": false}, "notes_on_the_results": {"notes": ["At Np the calculation gives a quadrupole coupling eQVzz of +1.82 mm/s, from Vzz = +0.93 along c and η = 0, with Vzz in 10²¹ V/m².", "No quadrupole coupling is given as a value, since the f shell may be partly filled, and this calculation can't be relied on for which of its orbitals are filled.", "No hyperfine field is given, since at Np it usually comes mostly from the 5f electrons' orbital moment, which needs spin–orbit coupling.", "The remaining notes are on the crystal's structure and ground state.", "The magnetic order is undecided, since the lowest states are too close to rank with confidence.", "The electrons with a U may settle in several states, and this is the lowest that a search found in this cell."]}, "run_times": {"this_property": ["r²SCAN single point (13 atoms, 54 k-points, spin-polarised): 24 s on 4 vCPUs (Intel Xeon).", "r²SCAN single point (13 atoms, 162 k-points, spin-polarised): 11 s on 16 vCPUs (Intel Xeon).", "r²SCAN single point with electric field gradients (13 atoms, 162 k-points, spin-polarised, 800 eV cutoff): 52 s on 16 vCPUs (Intel Xeon).", "Together these used 18 vCPU-minutes."]}}